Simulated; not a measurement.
{"guest": "W", "face": "Pd(111)", "about": "W in place of Pd, from the face inwards. That bears on whether it gathers at the face of a growing film of Pd, or is buried in it.", "method": "Plane-wave PAW DFT in VASP 6.6.1, with its usual datasets at 450 eV. rev-vdW-DF2 made the structures, from the proposals of the learned potential PET-MAD. RPBE, BEEF-vdW and r²SCAN+rVV10 are single points on those, with all lengths scaled to each one's own lattice. The face is an ideal one, in a small cell with no other defect, and energies are electronic unless they say otherwise. The slab is Pd54, 11.3 Å thick with its lowest 18 atoms held, in a cell of 0.60 nm² by 24.8 Å. Its k-mesh is 3×3 for structures and 4×4 shifted for energies, which are extrapolated from a Gaussian smearing of 0.2 eV, and have a dipole correction. The slab's runs have no spin, and each state was tested for a magnet from one start in rev-vdW-DF2. Against rev-vdW-DF2's, lengths are +1.8% in RPBE, +1.8% in BEEF-vdW, -0.3% in r²SCAN+rVV10. The guest is counted from solid W, and the atom that it replaces from solid Pd.", "search": "One Pd atom was replaced in each of 3 of its planes. At each site, PET-MAD relaxed 32 starts up to 1.5 Å off the site, and DFT the lowest one or two that stayed within 2.4 Å of it and left the other atoms on theirs. Any structure in which whole planes of the film had slid was set aside, even if lower, since these values are for the unfaulted film. The guest may be lower between the atoms, on top of the face, or where a neighbour has filled the site, none of which is sought here, and nor is any barrier.", "known_errors": ["Our check against measurements, mostly quoted ones, had only lone atoms in pure metals, with no halogen and only two on a lattice site. It added the interstitials' zero-point energies. For the deepest H's energy against the enthalpy of solution in the bulk, in 14 cases (H), rev-vdW-DF2 was off by a mean 0.11 eV (24% of their mean size), and by 21% in the changes between them, which met our mark. The first figure is 42% in RPBE, 52% in BEEF-vdW and 23% in r²SCAN+rVV10. For the face's state against the deepest, beside the enthalpy of segregation, in 15 cases (C, S, Si and H), rev-vdW-DF2 was off by a mean 0.29 eV (23% of their mean size), and by 56% in the changes between them, which missed our mark. The first figure is 25% in RPBE, 25% in BEEF-vdW and 30% in r²SCAN+rVV10. Those on a lattice site were off by 0.70 eV (50%) and 0.75 eV (79%), against measurements that we had marked beforehand as weak.", "In random samples, the differences between a case's states and tops moved by a mean 0.01 eV (1% of their mean size) and at most 0.10 eV, in 174 cases, with two more k-points each way in rev-vdW-DF2. Lone atoms' formation energies then moved by a mean 0.01 eV (1% of their mean size) and at most 0.14 eV, in 171 cases. The Bader charges' grid wasn't tested.", "Our DFT code, a second code with its own datasets, differed on the energies between states and tops by a mean 0.02 eV (1% of their mean size) and at most 0.14 eV, in 122 cases, and in r²SCAN+rVV10 by a mean 0.02 eV (1% of their mean size) and at most 0.15 eV, in 122 cases. It didn't repeat the formation energies.", "On lattice sites, a larger slab moved those differences in rev-vdW-DF2 by a mean 0.11 eV (13% of their mean size) and at most 0.53 eV, in 18 cases, and the formation energies by a mean 0.09 eV (5% of their mean size) and at most 0.59 eV, in 20 cases.", "Between the atoms, a larger slab moved those differences in rev-vdW-DF2 by a mean 0.08 eV (4% of their mean size) and at most 0.37 eV, in 9 cases, and the formation energies by a mean 0.05 eV (4% of their mean size) and at most 0.20 eV, in 9 cases.", "With three times the starts, on the same potential, 1 of 119 states and 1 of 15 tops were new or over 0.05 eV lower."], "sites": [{"site_under_the_outermost_atoms_Å": 0.0, "the_guest_lies": "in the site", "formation_energy_eV": {"rev-vdW-DF2": -0.53, "RPBE": -0.38, "BEEF-vdW": -0.23, "r²SCAN+rVV10": -0.44, "range": "0.30 eV, 76% of their mean size", "signs": "agree"}, "energy_over_that_at_4.5_Å_eV": {"rev-vdW-DF2": 0.93, "RPBE": 0.91, "BEEF-vdW": 0.92, "r²SCAN+rVV10": 0.93, "range": "0.02 eV, 2% of their mean size", "signs": "agree"}, "in_rev-vdW-DF2": {"move_off_the_site_Å": 0.28, "height_over_the_clean_face's_outermost_atoms_Å": -0.28, "nearest_neighbours_Å": {"Pd": [2.53, 2.54, 2.54, 2.7, 2.7, 2.7, 2.7, 2.7, 2.71]}, "bader_charge_e": 1.11, "largest_move_of_a_film_atom_Å": 0.1, "it_and_its_neighbours_Å": "W 0.00 0.00 -0.28; Pd 1.38 0.80 -2.25; Pd 0.00 -1.60 -2.25; Pd -1.38 0.80 -2.25; Pd 1.33 2.32 0.05; Pd 2.68 -0.01 0.05; Pd 1.34 -2.32 0.05; Pd -1.35 -2.32 0.05; Pd -1.34 2.33 0.05; Pd -2.69 0.00 0.05"}}, {"site_under_the_outermost_atoms_Å": 2.3, "the_guest_lies": "in the site", "formation_energy_eV": {"rev-vdW-DF2": -1.66, "RPBE": -1.49, "BEEF-vdW": -1.33, "r²SCAN+rVV10": -1.59, "range": "0.33 eV, 22% of their mean size", "signs": "agree"}, "energy_over_that_at_4.5_Å_eV": {"rev-vdW-DF2": -0.2, "RPBE": -0.2, "BEEF-vdW": -0.18, "r²SCAN+rVV10": -0.21, "range": "0.03 eV, 15% of their mean size", "signs": "agree"}, "in_rev-vdW-DF2": {"move_off_the_site_Å": 0.05, "height_over_the_clean_face's_outermost_atoms_Å": -2.21, "nearest_neighbours_Å": {"Pd": [2.69, 2.69, 2.69, 2.72, 2.72, 2.72, 2.72, 2.72, 2.72, 2.74, 2.74, 2.74]}, "bader_charge_e": 1.22, "largest_move_of_a_film_atom_Å": 0.05, "it_and_its_neighbours_Å": "W 0.00 0.00 -2.21; Pd 1.36 -0.78 -0.02; Pd 0.00 1.57 -0.02; Pd -1.36 -0.78 -0.02; Pd 1.36 -2.35 -2.26; Pd -1.36 -2.35 -2.26; Pd 2.72 0.00 -2.26; Pd 1.36 2.35 -2.26; Pd -2.72 0.00 -2.26; Pd -1.36 2.35 -2.26; Pd 0.00 -1.57 -4.46; Pd 1.36 0.78 -4.46; Pd -1.36 0.78 -4.46"}}, {"site_under_the_outermost_atoms_Å": 4.5, "the_guest_lies": "in the site", "formation_energy_eV": {"rev-vdW-DF2": -1.46, "RPBE": -1.29, "BEEF-vdW": -1.15, "r²SCAN+rVV10": -1.38, "range": "0.31 eV, 23% of their mean size", "signs": "agree"}, "in_rev-vdW-DF2": {"move_off_the_site_Å": 0.02, "height_over_the_clean_face's_outermost_atoms_Å": -4.49, "nearest_neighbours_Å": {"Pd": [2.69, 2.69, 2.69, 2.72, 2.72, 2.72, 2.72, 2.72, 2.72, 2.73, 2.73, 2.73]}, "bader_charge_e": 1.18, "largest_move_of_a_film_atom_Å": 0.05, "it_and_its_neighbours_Å": "W 0.00 0.00 -4.49; Pd 1.37 -0.79 -2.31; Pd -1.37 -0.79 -2.31; Pd 0.00 1.58 -2.31; Pd 1.36 -2.36 -4.51; Pd 1.36 2.36 -4.51; Pd 2.72 0.00 -4.51; Pd -1.36 -2.36 -4.51; Pd -1.36 2.36 -4.51; Pd -2.72 0.00 -4.51; Pd 1.36 0.78 -6.73; Pd -1.36 0.78 -6.73; Pd 0.00 -1.57 -6.72"}}], "run_times": ["rev-vdW-DF2 single points on a crystal at several volumes in VASP, 2 runs (1 atoms): 374 to 403 s each on 16 vCPUs (AMD EPYC).", "RPBE single points on a crystal at several volumes in VASP, 2 runs (1 atoms): 21 to 25 s each on 16 vCPUs (AMD EPYC).", "BEEF-vdW single points on a crystal at several volumes in VASP, 2 runs (1 atoms): 225 to 228 s each on 16 vCPUs (Intel Xeon).", "r²SCAN+rVV10 single points on a crystal at several volumes in VASP, 2 runs (1 atoms): 84 to 94 s each on 16 vCPUs (AMD EPYC).", "a search with the learned potential PET-MAD, 4 runs (54 atoms): 36 to 65 s each on 16 vCPUs (AMD EPYC, Intel Xeon).", "rev-vdW-DF2 relaxation of a slab in VASP, with the learned potential PET-MAD choosing the steps, 5 runs (54 atoms): 638 to 777 s each on 16 vCPUs (AMD EPYC, Intel Xeon).", "rev-vdW-DF2 single point on a slab in VASP, with Bader's charges by critic2, 4 runs (54 atoms): 626 to 949 s each on 16 vCPUs (AMD EPYC).", "RPBE, BEEF-vdW and r²SCAN+rVV10 single points on a slab in VASP, 4 runs (54 atoms): 1,892 to 4,088 s each on 16 vCPUs (AMD EPYC, Intel Xeon).", "rev-vdW-DF2 test for spin in VASP, 4 runs (54 atoms): 1,515 to 2,318 s each on 16 vCPUs (AMD EPYC, Intel Xeon)."]}